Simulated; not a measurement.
{"series": "Guests making the same hops into vacancies of amorphous Ni₅₅W₄₅: hop 1, between sites of Ni", "what_changes": "the guest", "about": "These values are gathered from the members' own records, and the series may have further members that aren't given here. A pair of members is compared in the methods that have both. The methods disagree on it if two put it in opposite orders, each by more than any stated margin, and it's otherwise too close to tell if one is within that margin. Signs are counted likewise. A percentage is null where the mean size is within the margin. Agreement between methods doesn't show that they're right.", "quantities": [{"quantity": "the energy of putting the guest on that site, against both elements, in eV", "methods_and_checks": ["Plane-wave PAW DFT, on paths that a learned potential proposed, in cells of 100 to 120 atoms that learned potentials quenched. The other methods are single points on them, and PBEsol's and RPBE's are scaled to their own volumes. This missed its check. In 14 cases in glasses of metals alone, changes between guests in the main method's mean activation over the host's own atom were set against those in measured activation energies of diffusion (Hahn et al., 1987; Dörner and Mehrer, 1991; Sharma et al., 1994; Faupel et al., 2003). They were off by a mean of 0.28 eV, or 99% of their measured size, and 3 of the 6 over 0.3 eV had the right sign. No barrier, binding, substitution energy or vacancy's energy was checked by itself. Sites differ, and one guest's barriers in one host scatter by a median 60% of their mean."], "members": [{"member": "Li", "r²SCAN": 1.06, "PBEsol": 1.1, "RPBE": 0.99}, {"member": "Be", "r²SCAN": -0.36, "PBEsol": -0.26, "RPBE": -0.31}, {"member": "B", "r²SCAN": -0.37, "PBEsol": -0.31, "RPBE": -0.23}, {"member": "Na", "r²SCAN": 3.63, "PBEsol": 3.85, "RPBE": 3.65}, {"member": "Al", "r²SCAN": -0.57, "PBEsol": -0.39, "RPBE": -0.47}, {"member": "Si", "r²SCAN": -1.31, "PBEsol": -1.31, "RPBE": -1.14}, {"member": "K", "r²SCAN": 6.51, "PBEsol": 6.5, "RPBE": 6.56}, {"member": "Ti", "r²SCAN": -0.02, "PBEsol": 0.09, "RPBE": 0.06}, {"member": "V", "r²SCAN": 0.09, "PBEsol": 0.18, "RPBE": 0.12}, {"member": "Cr"}, {"member": "Mn"}, {"member": "Fe"}, {"member": "Co"}, {"member": "Cu", "r²SCAN": 0.55, "PBEsol": 0.6, "RPBE": 0.6}, {"member": "Zn", "r²SCAN": 0.37, "PBEsol": 0.46, "RPBE": 0.49}, {"member": "Ga", "r²SCAN": -0.26, "PBEsol": -0.18, "RPBE": -0.09}, {"member": "Ge", "r²SCAN": -0.38, "PBEsol": -0.41, "RPBE": -0.24}, {"member": "Y", "r²SCAN": 2.0, "PBEsol": 2.01, "RPBE": 1.92}, {"member": "Zr", "r²SCAN": 0.63, "PBEsol": 0.72, "RPBE": 0.64}, {"member": "Nb", "r²SCAN": 0.63, "PBEsol": 0.76, "RPBE": 0.67}, {"member": "Mo", "r²SCAN": 0.79, "PBEsol": 0.81, "RPBE": 0.7}, {"member": "Ru", "r²SCAN": 0.22, "PBEsol": 0.33, "RPBE": 0.22}, {"member": "Rh", "r²SCAN": 0.0, "PBEsol": 0.07, "RPBE": 0.0}, {"member": "Pd", "r²SCAN": 0.6, "PBEsol": 0.53, "RPBE": 0.55}, {"member": "Ag", "r²SCAN": 2.14, "PBEsol": 2.0, "RPBE": 2.05}, {"member": "In", "r²SCAN": 1.55, "PBEsol": 1.67, "RPBE": 1.74}, {"member": "Sn", "r²SCAN": 1.05, "PBEsol": 1.14, "RPBE": 1.17}, {"member": "Sb", "r²SCAN": 0.99, "PBEsol": 0.99, "RPBE": 1.09}, {"member": "La", "r²SCAN": 3.19, "PBEsol": 3.08, "RPBE": 3.02}, {"member": "Hf", "r²SCAN": 0.42, "PBEsol": 0.56, "RPBE": 0.51}, {"member": "Ta", "r²SCAN": 0.5, "PBEsol": 0.64, "RPBE": 0.55}, {"member": "W", "r²SCAN": 0.9, "PBEsol": 0.92, "RPBE": 0.81}, {"member": "Re", "r²SCAN": 0.39, "PBEsol": 0.52, "RPBE": 0.39}, {"member": "Ir", "r²SCAN": -0.25, "PBEsol": -0.12, "RPBE": -0.23}, {"member": "Pt", "r²SCAN": -0.14, "PBEsol": -0.06, "RPBE": -0.11}, {"member": "Au", "r²SCAN": 1.3, "PBEsol": 1.23, "RPBE": 1.25}, {"member": "Bi", "r²SCAN": 2.82, "PBEsol": 2.72, "RPBE": 2.8}]}, {"quantity": "the guest's binding to the vacancy, positive where they attract, in eV", "methods_and_checks": ["Plane-wave PAW DFT, on paths that a learned potential proposed, in cells of 100 to 120 atoms that learned potentials quenched. The other methods are single points on them, and PBEsol's and RPBE's are scaled to their own volumes. This missed its check. In 14 cases in glasses of metals alone, changes between guests in the main method's mean activation over the host's own atom were set against those in measured activation energies of diffusion (Hahn et al., 1987; Dörner and Mehrer, 1991; Sharma et al., 1994; Faupel et al., 2003). They were off by a mean of 0.28 eV, or 99% of their measured size, and 3 of the 6 over 0.3 eV had the right sign. No barrier, binding, substitution energy or vacancy's energy was checked by itself. Sites differ, and one guest's barriers in one host scatter by a median 60% of their mean."], "members": [{"member": "Li", "note": "The guest's places with and without the vacancy are 2.1 Å apart, so the difference between two sites would count as binding."}, {"member": "Be", "r²SCAN": -0.03, "PBEsol": -0.02, "RPBE": -0.04}, {"member": "B", "note": "Its record lists a doubt.", "r²SCAN": 0.05, "PBEsol": 0.03, "RPBE": 0.03}, {"member": "Na", "note": "The guest's places with and without the vacancy are 1.3 Å apart, so the difference between two sites might count as binding."}, {"member": "Al", "r²SCAN": 0.19, "PBEsol": 0.19, "RPBE": 0.19}, {"member": "Si", "r²SCAN": 0.11, "PBEsol": 0.11, "RPBE": 0.11}, {"member": "K", "note": "The guest's places with and without the vacancy are 1.4 Å apart, so the difference between two sites might count as binding."}, {"member": "Ti", "r²SCAN": 0.53, "PBEsol": 0.48, "RPBE": 0.56}, {"member": "V", "r²SCAN": 0.03, "PBEsol": 0.01, "RPBE": 0.01}, {"member": "Cr"}, {"member": "Mn"}, {"member": "Fe"}, {"member": "Co"}, {"member": "Cu", "note": "The pair falls from its start with hardly any barrier, so that is no resting place."}, {"member": "Zn", "note": "The pair falls from its start with hardly any barrier, so that is no resting place."}, {"member": "Ga", "r²SCAN": 0.28, "PBEsol": 0.26, "RPBE": 0.28}, {"member": "Ge", "r²SCAN": 0.29, "PBEsol": 0.28, "RPBE": 0.29}, {"member": "Y", "note": "The guest's places with and without the vacancy are 1.1 Å apart, so the difference between two sites might count as binding."}, {"member": "Zr", "note": "The guest's places with and without the vacancy are 1.5 Å apart, so the difference between two sites might count as binding."}, {"member": "Nb", "r²SCAN": 0.73, "PBEsol": 0.71, "RPBE": 0.75}, {"member": "Mo", "r²SCAN": 0.21, "PBEsol": 0.18, "RPBE": 0.15}, {"member": "Ru", "r²SCAN": 0.17, "PBEsol": 0.12, "RPBE": 0.11}, {"member": "Rh", "r²SCAN": 0.18, "PBEsol": 0.13, "RPBE": 0.12}, {"member": "Pd", "note": "The guest's places with and without the vacancy are 2.4 Å apart, so the difference between two sites would count as binding."}, {"member": "Ag", "note": "The guest's places with and without the vacancy are 2.2 Å apart, so the difference between two sites would count as binding."}, {"member": "In", "note": "The guest's places with and without the vacancy are 1.9 Å apart, so the difference between two sites would count as binding."}, {"member": "Sn", "note": "The pair falls from its start with hardly any barrier, so that is no resting place."}, {"member": "Sb", "r²SCAN": 0.68, "PBEsol": 0.66, "RPBE": 0.66}, {"member": "La", "note": "The guest's places with and without the vacancy are 1.2 Å apart, so the difference between two sites might count as binding."}, {"member": "Hf", "note": "Its record lists a doubt.", "r²SCAN": 1.2, "PBEsol": 1.2, "RPBE": 1.26}, {"member": "Ta", "r²SCAN": 0.63, "PBEsol": 0.64, "RPBE": 0.68}, {"member": "W", "r²SCAN": 0.19, "PBEsol": 0.18, "RPBE": 0.18}, {"member": "Re", "r²SCAN": 0.11, "PBEsol": 0.07, "RPBE": 0.06}, {"member": "Ir", "r²SCAN": 0.2, "PBEsol": 0.14, "RPBE": 0.13}, {"member": "Pt", "note": "The pair falls from its start with hardly any barrier, so that is no resting place."}, {"member": "Au", "note": "The guest's places with and without the vacancy are 2.3 Å apart, so the difference between two sites would count as binding."}, {"member": "Bi", "note": "The guest's places with and without the vacancy are 1.8 Å apart, so the difference between two sites would count as binding."}]}, {"quantity": "the hop's barrier, in eV", "methods_and_checks": ["Plane-wave PAW DFT, on paths that a learned potential proposed, in cells of 100 to 120 atoms that learned potentials quenched. The other methods are single points on them, and PBEsol's and RPBE's are scaled to their own volumes. This missed its check. In 14 cases in glasses of metals alone, changes between guests in the main method's mean activation over the host's own atom were set against those in measured activation energies of diffusion (Hahn et al., 1987; Dörner and Mehrer, 1991; Sharma et al., 1994; Faupel et al., 2003). They were off by a mean of 0.28 eV, or 99% of their measured size, and 3 of the 6 over 0.3 eV had the right sign. No barrier, binding, substitution energy or vacancy's energy was checked by itself. Sites differ, and one guest's barriers in one host scatter by a median 60% of their mean."], "members": [{"member": "Li", "note": "From both sites the guest relaxed to within 1 Å of one place, so it makes no hop between them."}, {"member": "Be", "r²SCAN": 0.49, "PBEsol": 0.4, "RPBE": 0.4}, {"member": "B", "note": "Its record lists a doubt.", "r²SCAN": 0.9, "PBEsol": 0.82, "RPBE": 0.76}, {"member": "Na", "note": "From both sites the guest relaxed to within 1 Å of one place, so it makes no hop between them."}, {"member": "Al", "r²SCAN": 0.09, "PBEsol": 0.05, "RPBE": 0.06}, {"member": "Si", "r²SCAN": 0.78, "PBEsol": 0.63, "RPBE": 0.67}, {"member": "K", "note": "From both sites the guest relaxed to within 1 Å of one place, so it makes no hop between them."}, {"member": "Ti", "r²SCAN": 0.07, "PBEsol": 0.01, "RPBE": 0.06}, {"member": "V", "r²SCAN": 0.17, "PBEsol": 0.16, "RPBE": 0.13}, {"member": "Cr"}, {"member": "Mn"}, {"member": "Fe"}, {"member": "Co"}, {"member": "Ni", "r²SCAN": 0.3, "PBEsol": 0.24, "RPBE": 0.23}, {"member": "Cu", "note": "The guest hardly rests at its start, as its path rises by under 0.05 eV, on the band or in the single points."}, {"member": "Zn", "note": "The guest hardly rests at its start, as its path rises by under 0.05 eV, on the band or in the single points."}, {"member": "Ga", "r²SCAN": 0.16, "PBEsol": 0.11, "RPBE": 0.11}, {"member": "Ge", "r²SCAN": 0.52, "PBEsol": 0.39, "RPBE": 0.4}, {"member": "Y", "note": "From both sites the guest relaxed to within 1 Å of one place, so it makes no hop between them."}, {"member": "Zr", "note": "From both sites the guest relaxed to within 1 Å of one place, so it makes no hop between them."}, {"member": "Nb", "r²SCAN": 0.08, "PBEsol": 0.05, "RPBE": 0.07}, {"member": "Mo", "r²SCAN": 0.21, "PBEsol": 0.18, "RPBE": 0.17}, {"member": "Ru", "r²SCAN": 0.36, "PBEsol": 0.32, "RPBE": 0.3}, {"member": "Rh", "r²SCAN": 0.22, "PBEsol": 0.2, "RPBE": 0.15}, {"member": "Pd", "note": "From both sites the guest relaxed to within 1 Å of one place, so it makes no hop between them."}, {"member": "Ag", "note": "From both sites the guest relaxed to within 1 Å of one place, so it makes no hop between them."}, {"member": "In", "note": "From both sites the guest relaxed to within 1 Å of one place, so it makes no hop between them."}, {"member": "Sn", "note": "The guest hardly rests at its start, as its path rises by under 0.05 eV, on the band or in the single points."}, {"member": "Sb", "r²SCAN": 0.06, "PBEsol": 0.0, "RPBE": 0.03}, {"member": "La", "note": "From both sites the guest relaxed to within 1 Å of one place, so it makes no hop between them."}, {"member": "Hf", "note": "From both sites the guest relaxed to within 1 Å of one place, so it makes no hop between them."}, {"member": "Ta", "r²SCAN": 0.13, "PBEsol": 0.09, "RPBE": 0.11}, {"member": "W", "r²SCAN": 0.26, "PBEsol": 0.23, "RPBE": 0.26}, {"member": "Re", "r²SCAN": 0.42, "PBEsol": 0.36, "RPBE": 0.38}, {"member": "Ir", "r²SCAN": 0.37, "PBEsol": 0.32, "RPBE": 0.3}, {"member": "Pt", "note": "The guest hardly rests at its start, as its path rises by under 0.05 eV, on the band or in the single points."}, {"member": "Au", "note": "From both sites the guest relaxed to within 1 Å of one place, so it makes no hop between them."}, {"member": "Bi", "note": "From both sites the guest relaxed to within 1 Å of one place, so it makes no hop between them."}]}, {"quantity": "the energy of forming the vacancy beside the guest and making the hop, over that for the host's own atom, in eV", "methods_and_checks": ["Plane-wave PAW DFT, on paths that a learned potential proposed, in cells of 100 to 120 atoms that learned potentials quenched. The other methods are single points on them, and PBEsol's and RPBE's are scaled to their own volumes. This missed its check. In 14 cases in glasses of metals alone, changes between guests in the main method's mean activation over the host's own atom were set against those in measured activation energies of diffusion (Hahn et al., 1987; Dörner and Mehrer, 1991; Sharma et al., 1994; Faupel et al., 2003). They were off by a mean of 0.28 eV, or 99% of their measured size, and 3 of the 6 over 0.3 eV had the right sign. No barrier, binding, substitution energy or vacancy's energy was checked by itself. Sites differ, and one guest's barriers in one host scatter by a median 60% of their mean."], "members": [{"member": "Li", "note": "From both sites the guest relaxed to within 1 Å of one place, so it makes no hop between them."}, {"member": "Be", "r²SCAN": 0.22, "PBEsol": 0.18, "RPBE": 0.21}, {"member": "B", "note": "Its record lists a doubt.", "r²SCAN": 0.55, "PBEsol": 0.55, "RPBE": 0.5}, {"member": "Na", "note": "From both sites the guest relaxed to within 1 Å of one place, so it makes no hop between them."}, {"member": "Al", "r²SCAN": -0.4, "PBEsol": -0.38, "RPBE": -0.36}, {"member": "Si", "r²SCAN": 0.37, "PBEsol": 0.28, "RPBE": 0.33}, {"member": "K", "note": "From both sites the guest relaxed to within 1 Å of one place, so it makes no hop between them."}, {"member": "Ti", "r²SCAN": -0.77, "PBEsol": -0.71, "RPBE": -0.73}, {"member": "V", "r²SCAN": -0.17, "PBEsol": -0.09, "RPBE": -0.11}, {"member": "Cr"}, {"member": "Mn"}, {"member": "Fe"}, {"member": "Co"}, {"member": "Cu", "note": "The guest hardly rests at its start, as its path rises by under 0.05 eV, on the band or in the single points."}, {"member": "Zn", "note": "The guest hardly rests at its start, as its path rises by under 0.05 eV, on the band or in the single points."}, {"member": "Ga", "r²SCAN": -0.42, "PBEsol": -0.4, "RPBE": -0.4}, {"member": "Ge", "r²SCAN": -0.07, "PBEsol": -0.13, "RPBE": -0.12}, {"member": "Y", "note": "From both sites the guest relaxed to within 1 Å of one place, so it makes no hop between them."}, {"member": "Zr", "note": "From both sites the guest relaxed to within 1 Å of one place, so it makes no hop between them."}, {"member": "Nb", "r²SCAN": -0.94, "PBEsol": -0.9, "RPBE": -0.92}, {"member": "Mo", "r²SCAN": -0.31, "PBEsol": -0.24, "RPBE": -0.22}, {"member": "Ru", "r²SCAN": -0.11, "PBEsol": -0.04, "RPBE": -0.05}, {"member": "Rh", "r²SCAN": -0.26, "PBEsol": -0.17, "RPBE": -0.2}, {"member": "Pd", "note": "From both sites the guest relaxed to within 1 Å of one place, so it makes no hop between them."}, {"member": "Ag", "note": "From both sites the guest relaxed to within 1 Å of one place, so it makes no hop between them."}, {"member": "In", "note": "From both sites the guest relaxed to within 1 Å of one place, so it makes no hop between them."}, {"member": "Sn", "note": "The guest hardly rests at its start, as its path rises by under 0.05 eV, on the band or in the single points."}, {"member": "Sb", "r²SCAN": -0.92, "PBEsol": -0.9, "RPBE": -0.87}, {"member": "La", "note": "From both sites the guest relaxed to within 1 Å of one place, so it makes no hop between them."}, {"member": "Hf", "note": "From both sites the guest relaxed to within 1 Å of one place, so it makes no hop between them."}, {"member": "Ta", "r²SCAN": -0.8, "PBEsol": -0.79, "RPBE": -0.81}, {"member": "W", "r²SCAN": -0.23, "PBEsol": -0.19, "RPBE": -0.15}, {"member": "Re", "r²SCAN": 0.01, "PBEsol": 0.05, "RPBE": 0.09}, {"member": "Ir", "r²SCAN": -0.13, "PBEsol": -0.06, "RPBE": -0.06}, {"member": "Pt", "note": "The guest hardly rests at its start, as its path rises by under 0.05 eV, on the band or in the single points."}, {"member": "Au", "note": "From both sites the guest relaxed to within 1 Å of one place, so it makes no hop between them."}, {"member": "Bi", "note": "From both sites the guest relaxed to within 1 Å of one place, so it makes no hop between them."}]}]}